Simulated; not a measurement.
{"formula": "ScHf2B6", "space_group": "P6/mmm", "property": "relaxed structure and formation energy", "method": {"name": "r²SCAN", "program": "dft", "known_error": "On alloys and other crystals with few anions or none in our tests, it missed measured formation enthalpies by 0.05 eV per atom and volumes by 1.5% on average. Its competing phases and elements may have used any of our builds. Put on one zero, their energies agreed within 0.13 meV per atom in nine of ten, but about one magnetic run in fifty ended in another state."}, "notes": ["A learned potential took the relaxation's first steps, and DFT finished it. No distortion of lower symmetry was looked for, except any that an order of spins or orbitals brings, so the crystal may be unstable against one.", "The values with spin–orbit coupling rest on a further run, with no atom moved. All the others leave it out.", "The hull is built from a list of measured and predicted phases of these elements, in the same method. Most of those were relaxed by a learned potential and then loosely by DFT, which in a few left the potential's cell as it was.", "In our tests the cohesive energies of 22 transition metals missed by 0.4 eV per atom on average, and a compound carries its elements' errors in proportion.", "The states at the Fermi level are averaged over about 0.1 eV.", "The formation energy is relative to hcp Sc (ferromagnetic in r²SCAN, unlike the real metal; the moments lower that metal by about 40 meV per Sc atom), hcp Hf and α-rhombohedral B."], "values": {"formation_energy_eV_per_atom": -1.035, "energy_above_hull_meV_per_atom": 0, "cohesive_energy_eV_per_atom": 7.02, "band_gap_eV": 0.0, "states_at_fermi_level_per_eV_per_atom": 0.15, "unenhanced_sommerfeld_coefficient_mJ_per_K2_per_mol_of_atoms": 0.36, "density_g_per_cm3": 8.69, "volume_Å3_per_atom": 9.91, "magnetic_order": "none", "formation_energy_with_spin_orbit_eV_per_atom": -1.035, "band_gap_with_spin_orbit_eV": 0.0, "states_at_fermi_level_with_spin_orbit_per_eV_per_atom": 0.16, "dimensions_of_bonding": 3, "is_polar": false, "nearest_neighbours_Å": {"B–B": 1.81, "Sc–B": 2.51, "Hf–B": 2.52}, "neighbours": {"Sc": "12 B at 2.51 Å, 6 Hf at 3.14 Å and 2 Sc at 3.49 Å", "Hf": "12 B at 2.52 Å, 3 Sc at 3.14 Å and 5 Hf (3 at 3.14 and 2 at 3.49 Å)", "B": "3 B at 1.81 Å, 2 Sc at 2.51 Å and 4 Hf at 2.52 Å"}, "lowest_mixture_of_other_formulas": [{"formula": "ScHfB4", "space_group": "Immm", "share_of_atoms": 0.667, "formation_energy_eV_per_atom": -1.003, "structure_is_from": "OQMD"}, {"formula": "HfB2", "space_group": "P6/mmm", "share_of_atoms": 0.333, "formation_energy_eV_per_atom": -1.07, "structure_is_from": "the Materials Project"}], "energy_above_that_mixture_meV_per_atom": -10}, "structure": {"cell": {"a": 5.433, "c": 3.489}, "sites": [["Sc", "1a", 0, 0, 0], ["Hf", "2c", "1/3", "2/3", 0], ["B", "6k", 0.333, 0, 0.5]], "relaxed_in": "r²SCAN", "before_relaxation": {"source": "a calculated one from the Alexandria database", "space_group": "P6/mmm", "cell": {"a": 5.445, "c": 3.496}, "sites": [["Sc", "1a", 0, 0, 0], ["Hf", "2c", "1/3", "2/3", 0], ["B", "6k", 0.333, 0, 0.5]]}}, "notes_on_the_results": {"notes": ["Another structure of this formula, one from our own calculations in space group P6_3/mmc, is level with the crystal, and has nearly the same volume.", "The relaxed crystal is itself among the listed phases, one from Alexandria.", "No lower state came from starting with parallel spins."]}, "run_times": {"relaxation_and_ground_state": ["The learned potential PET-MAD, first guess at the structure, which DFT may not use (9 atoms): 11 s on 4 vCPUs (Intel Xeon).", "r²SCAN single point, 5 runs (9 atoms): from 6 s (490 k-points, light settings) to 10 s (490 k-points, spin-polarised, light settings) on 4 vCPUs (AMD EPYC), summing to 42 s.", "r²SCAN relaxation (9 atoms, 539 k-points, 6 steps): 11 s on 4 vCPUs (AMD EPYC).", "r²SCAN relaxation (9 atoms, 1,134 k-points, 6 steps): 9 s on 16 vCPUs (AMD EPYC).", "r²SCAN single point with band energies (9 atoms, 539 k-points, bands at 204 k-points): 10 s on 4 vCPUs (AMD EPYC).", "r²SCAN single point with density of states (9 atoms, 243 k-points, 1,944-point k-mesh for the density of states): 9 s on 4 vCPUs (AMD EPYC).", "r²SCAN+SOC single point with density of states (9 atoms, 243 k-points, 1,944-point k-mesh for the density of states): 12 s on 16 vCPUs (AMD EPYC).", "Together these used 11 vCPU-minutes."]}}